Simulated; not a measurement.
{"formula": "Ca2Ni2Sn3", "space_group": "C2/m", "property": "Mössbauer parameters", "of": {"nucleus": "119Sn"}, "method": {"name": "r²SCAN", "program": "dft", "known_error": "In our tests its isomer shifts missed 27 measured ones by 0.12 mm/s on average, and its splittings were typically a quarter off, and too large for tin(II)."}, "notes": ["The parameters are for atoms at rest. Velocities are for the γ ray of 23.87 keV. The splitting has the sign of eQVzz, for the excited level's tabulated quadrupole moment Q of −132 mb (Stone, IAEA, INDC(NDS)-0833, 2021). A site's number counts its element's sites in the structure's order.", "The isomer shift is against CaSnO₃ or SnO₂, from the density at the nucleus by a straight line that is fitted to the measured shifts of 27 sites. How well it ranks similar crystals hasn't been tested.", "Spin–orbit coupling is left out, which can move the gradients at and beside Sn. In our tests it moved some heavy elements' by next to nothing, and Bi's in Bi₂Se₃ by over half."], "structure": {"cell": {"a": 10.947, "b": 4.174, "c": 7.412, "beta": 117.49}, "sites": [["Ca", "4i", 0.3542, 0, 0.211], ["Ni", "4i", 0.3699, 0, 0.7762], ["Sn", "2a", 0, 0, 0], ["Sn", "4i", 0.1313, 0, 0.4549]], "relaxed_in": "r²SCAN", "starting_structure": "a calculated one from the Alexandria database"}, "values": {"sites": {"Sn1": {"isomer_shift_mm_per_s": 1.65, "quadrupole_splitting_mm_per_s": -1.47, "Vzz_1e21_V_per_m2": 17.2, "asymmetry": 0.4, "Vzz_axis": "at 59° to its shortest bond (to Ni)"}, "Sn2": {"isomer_shift_mm_per_s": 1.96, "quadrupole_splitting_mm_per_s": -1.17, "Vzz_1e21_V_per_m2": 14.1, "asymmetry": 0.11, "Vzz_axis": "at 61° to its shortest bond (to Ni)"}}, "mean_isomer_shift_mm_per_s": 1.85}, "ground_state": {"method": "r²SCAN", "program": "dft", "energy_above_hull_meV_per_atom": 94, "magnetic_order": "none"}, "notes_on_the_results": {"notes": ["By Löwdin's projections, Sn1's valence shell holds 1.40 s and 3.21 p electrons, of which the p orbital along the axis of Vzz holds 0.85 electrons, and the two across it 1.18 each on average; Sn2's valence shell holds 1.44 s and 2.93 p electrons, of which the p orbital along the axis of Vzz holds 0.86 electrons, and the two across it 1.04 each on average. These counts move charge from anions to cations, so they compare only between sites with like neighbours, and to about 0.03 electron. In our tests such counts followed large changes of a gradient, but not always those of about 10%. In a few test crystals an s electron was worth about +3.6 mm/s of shift, and a p electron −0.4."]}, "run_times": {"this_property": ["r²SCAN single point with electric field gradients, 2 runs (7 atoms): 20 s (1,344 k-points) and 35 s (2,673 k-points) on 16 vCPUs (AMD EPYC).", "r²SCAN single point (7 atoms, 672 k-points): 18 s on 16 vCPUs (Intel Xeon).", "Together these used 19 vCPU-minutes."]}}